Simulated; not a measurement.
{"subject": "a clean grain boundary", "material": "W (bcc)", "boundary": "Σ17 (410)[001] symmetric tilt boundary", "method": "Plane-wave PAW DFT in our DFT code, at 0 K, without vibrations or spin–orbit coupling. The cell is a periodic bicrystal of 66 atoms, with two equivalent boundaries about 13 Å apart. r²SCAN relaxed its atoms (to 0.01 eV/Å, from a shaken start in place of the program's test for saddles) and its third vector, with the other two held at r²SCAN's bulk lattice. The boundary's energy is the bicrystal's excess over the perfect crystal, on the same k-points in the plane. The work of separation is the energy to part one boundary into two faces in the same repeat, so it has no plastic work and no larger reconstruction. The faces are as the cut leaves them, and may keep part of the boundary. r²SCAN relaxed the faces on a coarser mesh, and their energy is on the bicrystal's. The values in PBEsol and RPBE are single points on r²SCAN's structures, scaled evenly to each method's own bulk volume. The bicrystal's mesh has 84 k-points, a Gaussian smearing of 0.15 eV is extrapolated to none, and the smooth cutoff's middle is 450 eV in r²SCAN, 450 eV in PBEsol and 450 eV in RPBE. The search for lower electronic states was on for these energies.", "search": "Potentials only proposed the structures. 1,430 trials, many with annealing, varied the grains' slide and the boundary's number of atoms, in repeats of up to 2 coincidence cells. Most ran on the learned potential NEP89, and the learned potential PET-MAD ranked the best. The first two searches, which were independent, ended on the same energy. r²SCAN relaxed 5 candidates, and this is the lowest that ended soundly, or the simplest within 0.003 J/m² plus 0.7% of it. The cut is the weakest that the potential found among 46 flat and wavy ones, with the two weakest compared in r²SCAN.", "lab_check": "This sort missed its lab check, of clean boundaries in metals. The median of three of our higher-energy boundaries stood for a polycrystal. The energies were measured hot, and ours are at 0 K. Works of separation are unchecked.", "our_tests": "These are of samples from all our crystals. Of 62 boundaries searched again, about three times as long and from other seeds, 4 fell by 3 to 5% in energy and no other by over 1%. In 30, grains 1.7 times as thick changed the energy by 1.3% on average (at most 6.5%), and the excess volume by 0.03 Å (10% of its mean). Relaxing 13 again, with no symmetry and the program's own tolerances and test for saddles, left 12 within 0.5%, while one grain of the other transformed. On six, VASP's r²SCAN was within 3% of our DFT code's in the work of separation, and in the energy within 4%, or 0.003 J/m² for a twin of 0.02.", "geometry": {"relation": "The upper grain is the lower one turned by 180° about the boundary's normal.", "disorientation_deg": 28.1, "lower_grain's_directions": {"x": "[001]", "y": "[1-40]"}, "r²SCAN_lattice_constants_A": [3.169, 3.169, 3.169], "in_series": ["symmetric tilt about [001], at 28.1° (the tilt angle, which is 0° on (100))"]}, "boundary_energy_J_m2": {"r²SCAN": 2.733, "PBEsol": 2.603, "RPBE": 2.43}, "work_of_separation_J_m2": {"r²SCAN": 5.63, "PBEsol": 5.78, "RPBE": 4.88}, "agreement": "The methods agree on the sign of the boundary's energy, and span 11% of r²SCAN's value. The methods agree on the sign of the work of separation, and span 16% of r²SCAN's value.", "r²SCAN_form": {"about": "A bond joins atoms within 3.83 Å. An atom is disturbed if its nearest shells, of twelve or more atoms, lie, as a root mean square, over a tenth of the shortest bond from their places in either grain. A hole's radius is the distance from its middle to the nearest nucleus. Counts are for one boundary.", "excess_volume_A3_per_A2": 0.3, "repeat_in_coincidence_cells": 1, "repeat's_area_A2": 41.4, "the_boundary's_plane_is": "a glide plane", "disturbed_atoms_per_nm2": 29.0, "net_bonds_missing_per_nm2": 14.5, "bonds_cut_in_separation_per_nm2": 48.3, "shortest_distances_A": {"bicrystal": {"W–W": 2.58}, "bulk": {"W–W": 2.74}}, "roomiest_hole's_radius_A": {"bicrystal": 2.31, "bulk": 1.77}}, "r²SCAN_sites": {"about": "The 8 most disturbed of the boundary's unlike sites, and then the bulk's.", "columns": ["element", "height_over_the_boundary_A", "in_each_repeat", "bonds", "shortest_bond_A", "mean_bond_A", "voronoi_volume_A3", "bader_charge_e"], "rows": [["W", 0.52, 2, 12, 2.58, 2.89, 16.3, -0.08], ["W", 0.77, 2, 15, 2.77, 3.11, 19.1, 0.08], ["W", 2.04, 2, 12, 2.58, 2.89, 16.8, 0.03], ["W", 0.83, 2, 13, 2.68, 2.88, 15.8, 0.0], ["W", 1.45, 2, 13, 2.64, 2.94, 17.1, -0.04], ["W", 2.96, 2, 13, 2.67, 2.93, 16.7, -0.08], ["W", 2.24, 2, 14, 2.69, 2.94, 16.3, 0.03], ["W", 2.69, 2, 14, 2.69, 2.93, 15.7, -0.01], ["W", "bulk", null, 14, 2.74, 2.93, 15.9, 0.0]]}, "r²SCAN_other_forms": [{"repeat_in_coincidence_cells": 1, "boundary_energy_J_m2": 2.73, "excess_volume_A3_per_A2": 0.3}, {"repeat_in_coincidence_cells": 2, "boundary_energy_J_m2": 2.93, "excess_volume_A3_per_A2": 0.34}], "r²SCAN_structure": {"about": "The relaxed bicrystal, in Cartesian Å. One boundary lies at z = 12.98, and the other at about 0.", "cell": [[3.169, 0.0, 0.0], [0.0, 13.066, 0.0], [0.0, 0.0, 25.953]], "atoms": ["W 0.00 8.40 0.52", "W 0.00 5.10 0.77", "W 1.58 0.18 0.83", "W 1.58 10.29 1.45", "W 0.00 2.12 2.04", "W 1.58 7.08 2.24", "W 0.00 12.11 2.69", "W 1.58 4.06 2.96", "W 0.00 9.05 3.43", "W 1.58 0.96 3.88", "W 0.00 5.95 4.11", "W 1.58 10.95 4.58", "W 0.00 2.90 4.98", "W 1.58 7.88 5.30", "W 0.00 12.88 5.77", "W 1.58 4.80 6.06", "W 0.00 9.80 6.49", "W 1.58 1.73 6.92", "W 0.00 6.72 7.21", "W 1.58 11.72 7.67", "W 0.00 3.63 8.00", "W 1.58 8.65 8.39", "W 0.00 0.58 8.86", "W 1.58 5.57 9.10", "W 0.00 10.55 9.55", "W 1.58 2.47 10.02", "W 0.00 7.49 10.29", "W 1.58 12.52 10.73", "W 0.00 4.41 10.93", "W 1.58 9.31 11.52", "W 1.58 6.35 12.15", "W 0.00 1.43 12.21", "W 0.00 11.20 12.46", "W 0.00 4.66 13.50", "W 0.00 7.96 13.75", "W 1.58 12.89 13.81", "W 1.58 2.78 14.43", "W 0.00 10.95 15.02", "W 1.58 5.98 15.22", "W 0.00 0.96 15.67", "W 1.58 9.00 15.94", "W 0.00 4.02 16.41", "W 1.58 12.10 16.86", "W 0.00 7.11 17.09", "W 1.58 2.11 17.56", "W 0.00 10.16 17.95", "W 1.58 5.19 18.28", "W 0.00 0.19 18.75", "W 1.58 8.26 19.04", "W 0.00 3.27 19.46", "W 1.58 11.34 19.89", "W 0.00 6.34 20.18", "W 1.58 1.34 20.65", "W 0.00 9.43 20.98", "W 1.58 4.42 21.37", "W 0.00 12.49 21.84", "W 1.58 7.49 22.07", "W 0.00 2.52 22.52", "W 1.58 10.60 22.99", "W 0.00 5.57 23.26", "W 1.58 0.55 23.71", "W 0.00 8.65 23.91", "W 1.58 3.76 24.50", "W 1.58 6.71 25.12", "W 0.00 11.63 25.18", "W 0.00 1.87 25.43"]}, "run_times": ["search for the boundary's low forms, on the learned potential NEP89 (in LAMMPS) and the learned potential PET-MAD, 2 runs: 260 to 309 s each on 16 vCPUs (AMD EPYC, Intel Xeon).", "r²SCAN relaxation of the bulk, in our DFT code (1 atoms): 18 s on 16 vCPUs (AMD EPYC).", "r²SCAN relaxation of one form of the boundary, with single points of it and of the perfect crystal, in our DFT code, 3 runs (64 to 66 atoms): 158 to 450 s each on 16 vCPUs (AMD EPYC).", "r²SCAN relaxation of one form of the boundary, with single points of it and of the perfect crystal, in our DFT code, 2 runs (134 to 138 atoms): 329 to 346 s each on 32 vCPUs (AMD EPYC).", "r²SCAN single points of the bicrystal and the perfect crystal, in our DFT code, 2 runs (64 to 66 atoms): 794 to 955 s each on 16 vCPUs (AMD EPYC, Intel Xeon).", "search for the weakest cut, on the learned potential PET-MAD (66 atoms): 58 s on 16 vCPUs (AMD EPYC).", "r²SCAN relaxation and single point of the cleaved cell, in our DFT code, 2 runs (66 atoms): 900 to 1,431 s each on 16 vCPUs (AMD EPYC).", "PBEsol relaxation of the bulk, in our DFT code (1 atoms): 13 s on 16 vCPUs (AMD EPYC).", "PBEsol single points of the bicrystal and the perfect crystal, in our DFT code (34 atoms): 258 s on 16 vCPUs (AMD EPYC).", "PBEsol single point of the cleaved cell, in our DFT code (66 atoms): 921 s on 16 vCPUs (Intel Xeon).", "RPBE relaxation of the bulk, in our DFT code (1 atoms): 14 s on 16 vCPUs (AMD EPYC).", "RPBE single points of the bicrystal and the perfect crystal, in our DFT code (66 atoms): 276 s on 16 vCPUs (AMD EPYC).", "RPBE single point of the cleaved cell, in our DFT code (66 atoms): 483 s on 16 vCPUs (AMD EPYC).", "r²SCAN single points of the bicrystal and the perfect crystal, in our DFT code (134 atoms): 2,343 s on 32 vCPUs (Intel Xeon)."]}